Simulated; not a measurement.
{"formula": "Fe2SeS3", "space_group": "Pm", "property": "piezoelectric response", "method": {"name": "r²SCAN, from the Berry phases and stresses of strained cells, the Born charges and the vibrations at Γ, at 0 K", "program": "dft", "known_error": "In our tests of r²SCAN on three crystals like wurtzite, d₃₃ was 2 to 20% from the measured one, and a soft crystal's coefficients, or those whose electrons' and atoms' parts largely cancel, can be much further off."}, "notes": ["The coefficients are the independent ones of one domain, in Voigt's notation, with x along a and y in the plane of a and b. e is for a held strain, and d for a free crystal. Both change sign in the inverted crystal."], "structure": {"cell": {"a": 4.528, "b": 3.431, "c": 5.496, "beta": 90.92}, "sites": [["Fe", "1a", 0, 0, 0], ["Fe", "1b", 0.4854, 0.5, 0.5123], ["Se", "1a", 0.7895, 0, 0.382], ["S", "1a", 0.2037, 0, 0.6358], ["S", "1b", 0.2919, 0.5, 0.1292], ["S", "1b", 0.7, 0.5, 0.8816]], "relaxed_in": "r²SCAN", "starting_structure": "a calculated one from the Open Quantum Materials Database"}, "values": {"largest_longitudinal_e_C_per_m2": 0.19, "largest_longitudinal_d_pC_per_N": 0.5, "largest_shear_d_pC_per_N": 0.7, "size_of_hydrostatic_d_pC_per_N": 0.7, "largest_longitudinal_g_mV_m_per_N": 2.7, "largest_thickness_coupling_k2_percent": 0.0, "largest_shear_thickness_coupling_k2_percent": 0.0, "largest_clamped_film_e31f_C_per_m2": 0.17, "largest_harvesting_figure_GPa": 0.16, "e_C_per_m2": {"e11": -0.09, "e12": -0.15, "e13": -0.05, "e15": 0.04, "e24": 0.05, "e26": -0.05, "e31": 0.02, "e32": -0.01, "e33": -0.18, "e35": 0.06}, "d_pC_per_N": {"d11": -0.1, "d12": -0.5, "d13": -0.1, "d15": 0.3, "d24": 0.5, "d26": -0.4, "d31": 0.1, "d32": 0.0, "d33": -0.5, "d35": 0.4}, "elastic_constants_GPa": {"C11": 294, "C12": 95.5, "C13": 38.4, "C22": 292, "C23": 40.1, "C33": 380, "C44": 97.1, "C55": 134, "C66": 136, "C15": 4.9, "C25": -0.8, "C35": -6.2, "C46": -1.3}}, "ground_state": {"method": "r²SCAN", "program": "dft", "energy_above_hull_meV_per_atom": 31, "magnetic_order": "none"}, "notes_on_the_results": {"notes": ["The longitudinal e is largest in size along (x, y, z) = (−0.10, 0.00, 0.99), at −0.19 C/m². Of that, −0.01 comes from the electrons with the atoms held, and −0.18 from the atoms' shifts, to which the vibration at 367 cm⁻¹ (87% S and 11% Fe, by kinetic energy) gives −0.12.", "A plate's most nearly longitudinal thickness vibration has a coupling k² of under 0.1%, however the plate is cut. A shear thickness vibration's k² is under 0.1% in any cut.", "In a film that its substrate holds in the plane, the transverse coefficient e₃₁,f, which is the charge on its faces for a stretch in the plane, is up to 0.17 C/m² in size, with the film's normal along (x, y, z) = (0.81, 0.00, 0.58). With that normal, e₃₁,f is −0.17 C/m² for a stretch along (x, y, z) = (−0.58, 0.00, 0.81), against −0.12 for one across that. Of the −0.17, −0.07 comes from the electrons with the atoms held, and −0.10 from the atoms' shifts, to which the vibration at 263 cm⁻¹ (39% Se, 37% Fe and 25% S, by kinetic energy) gives −0.09. The harvesting figure e₃₁,f²/ε is up to 0.16 GPa, with the normal along (x, y, z) = (0.81, 0.00, 0.59), where the film's relative permittivity is 22.2.", "In size, the largest longitudinal d is 0.5 pC/N, along (x, y, z) = (−0.16, 0.00, 0.99). The largest voltage coefficient g of a plate with electrodes on its faces, which is d over the free crystal's permittivity, both along its normal, is 2.7 mV m/N, along (x, y, z) = (−0.15, 0.00, 0.99). The largest shear coefficient of any cut is 0.7 pC/N in size, with the field along (x, y, z) = (0.35, 0.00, 0.94), and the shear in a plane that contains the field. The hydrostatic coefficient, which is the polarisation that an equal pressure on all sides gives, is 0.7 pC/N in size.", "The remaining notes are on the crystal's structure and ground state.", "At its size, the gap in r²SCAN is typically 20 to 40% too narrow, by our tests, and can be under half the real one."]}, "run_times": {"this_property": ["r²SCAN DFPT Γ-point phonons, permittivity and Born charges with their ground state (6 atoms, 240 k-points, further k-points of its own for the field's response): 73 s on 16 vCPUs (Intel Xeon).", "r²SCAN single point with Berry-phase polarisation, 9 runs (6 atoms, 480 k-points): 24 s to 2.6 min each on 4 vCPUs (Intel Xeon), summing to 12 min.", "Together these used 68 vCPU-minutes."]}}